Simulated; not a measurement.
{"formula": "C26H22Br2N2O4", "space_group": "P-1", "property": "relaxed structure and formation energy", "method": {"name": "r²SCAN+rVV10", "program": "dft", "known_error": "On molecular and organic crystals with hydrogen in our tests, none with a Hubbard U, it put 14 formation energies 0.1 eV per atom below their measured enthalpies, and made volumes 5% too small, on average. Its competing phases and elements may have used any of our builds. Put on one zero, their energies agreed within 0.13 meV per atom in nine of ten, but about one magnetic run in fifty ended in another state."}, "notes": ["The hull is built from a list of measured and predicted phases of these elements, in the same method. Most of those were relaxed by a learned potential and then loosely by DFT, which in a few left the potential's cell as it was.", "The formation energy leaves out zero-point energy, which matters with so much hydrogen.", "The cohesive energy is relative to free atoms, and not to free molecules.", "An organic compound can lie far above the hull and still keep, since its bonds change only over high barriers.", "The groups are judged by their atoms' distances, and leave out bonds to metals.", "A label such as C1 counts that element's sites, in the structure's order.", "The formation energy is relative to graphite, H₂ molecules, O₂ molecules, N₂ molecules and solid Br₂.", "Our list of phases has no other structure of this formula, so none was compared.", "In a crystal of molecules, the gap in r²SCAN+rVV10 was typically 35 to 45% narrower than by G₀W₀ in our tests."], "values": {"formation_energy_eV_per_atom": -0.163, "energy_above_hull_meV_per_atom": 229, "cohesive_energy_eV_per_atom": 5.09, "band_gap_eV": 3.66, "gap_is_direct": false, "least_direct_gap_eV": 3.72, "density_g_per_cm3": 1.75, "volume_Å3_per_atom": 9.92, "magnetic_order": "none", "covalent_groups_of_non_metals_per_formula_unit": {"C12H12N2": 1, "C7H5BrO2": 2}, "dimensions_of_bonding": 0, "is_polar": false, "nearest_neighbours_Å": {"H–O": 1.05, "C–H": 1.08, "C–O": 1.22, "C–N": 1.33, "C–C": 1.38, "C–Br": 1.9}, "neighbours": {"C1, C5, C6, C7, C11 and C13": "1 H at 1.08 to 1.09 Å and 2 C at 1.38 to 1.40 Å (C–C–C 118 to 121°)", "C2": "2 H at 1.09 and 1.10 Å (107° apart) and 2 C at 1.50 and 1.52 Å (C–C–C 115°)", "C3 and C12": "3 C at 1.39 to 1.50 Å", "C4 and C9": "1 H at 1.09 Å, 1 N at 1.33 to 1.34 Å and 1 C at 1.38 to 1.39 Å (N–C–C 123°)", "C8": "2 C at 1.39 Å (122° apart) and 1 Br at 1.90 Å", "C10": "2 O at 1.22 and 1.32 Å (123° apart) and 1 C at 1.49 Å", "H1, H2, H3, H4, H5, H6, H7, H8, H9 and H11": "1 C at 1.08 to 1.10 Å", "H10": "1 O at 1.05 Å, facing 1 N at 1.56 Å (O–H···N 178°)", "O1": "1 C at 1.22 Å", "O2": "1 H at 1.05 Å and 1 C at 1.32 Å", "N": "2 C at 1.33 and 1.34 Å (118° apart)", "Br": "1 C at 1.90 Å"}, "lowest_mixture_of_other_formulas": [{"formula": "C", "share_of_atoms": 0.438}, {"formula": "H2O", "space_group": "R-3", "share_of_atoms": 0.214, "formation_energy_eV_per_atom": -1.067, "structure_is_from": "the Materials Project"}, {"formula": "NH4Br", "space_group": "P-43m", "share_of_atoms": 0.214, "formation_energy_eV_per_atom": -0.6, "structure_is_from": "the Materials Project"}, {"formula": "CH4", "space_group": "I-43m", "share_of_atoms": 0.134, "formation_energy_eV_per_atom": -0.258, "structure_is_from": "the Materials Project"}], "energy_above_that_mixture_meV_per_atom": 229}, "structure": {"cell": {"a": 6.992, "b": 7.424, "c": 11.077, "alpha": 95.22, "beta": 93.64, "gamma": 103.07}, "sites": [["C", "2i", 0.0036, 0.1484, 0.1379], ["C", "2i", 0.0509, 0.5822, 0.9687], ["C", "2i", 0.0758, 0.2891, 0.0655], ["C", "2i", 0.1178, 0.0271, 0.1682], ["C", "2i", 0.1814, 0.5356, 0.6405], ["C", "2i", 0.2638, 0.299, 0.0274], ["C", "2i", 0.2819, 0.4101, 0.6843], ["C", "2i", 0.2902, 0.6971, 0.6016], ["C", "2i", 0.369, 0.1722, 0.0624], ["C", "2i", 0.4018, 0.6839, 0.2626], ["C", "2i", 0.4084, 0.3925, 0.3541], ["C", "2i", 0.487, 0.4456, 0.6881], ["C", "2i", 0.4943, 0.735, 0.6029], ["H", "2i", 0.0224, 0.5067, 0.6391], ["H", "2i", 0.0674, 0.9161, 0.2243], ["H", "2i", 0.1093, 0.5341, 0.8855], ["H", "2i", 0.1416, 0.8669, 0.8293], ["H", "2i", 0.1773, 0.6644, 0.0288], ["H", "2i", 0.2, 0.2834, 0.7155], ["H", "2i", 0.2493, 0.366, 0.3519], ["H", "2i", 0.329, 0.4021, 0.9695], ["H", "2i", 0.4246, 0.1381, 0.4285], ["H", "2i", 0.4236, 0.9095, 0.1837], ["H", "2i", 0.5158, 0.1776, 0.034], ["O", "2i", 0.2223, 0.6574, 0.2618], ["O", "2i", 0.4872, 0.1732, 0.7821], ["N", "2i", 0.2984, 0.0382, 0.1313], ["Br", "2i", 0.1564, 0.874, 0.546]], "relaxed_in": "r²SCAN+rVV10", "before_relaxation": {"source": "a measured one from the Crystallography Open Database", "space_group": "P-1", "cell": {"a": 7.111, "b": 7.462, "c": 11.23, "alpha": 93.43, "beta": 94.02, "gamma": 103.37}, "sites": [["C", "2i", 0.0076, 0.1473, 0.1385], ["C", "2i", 0.0495, 0.583, 0.9687], ["C", "2i", 0.0769, 0.2886, 0.0654], ["C", "2i", 0.1206, 0.0271, 0.1697], ["C", "2i", 0.1835, 0.5356, 0.6423], ["C", "2i", 0.2604, 0.3001, 0.0271], ["C", "2i", 0.284, 0.4107, 0.6853], ["C", "2i", 0.2878, 0.6972, 0.6018], ["C", "2i", 0.3655, 0.1746, 0.0629], ["C", "2i", 0.4028, 0.6818, 0.2641], ["C", "2i", 0.4142, 0.3895, 0.3559], ["C", "2i", 0.4852, 0.4482, 0.6875], ["C", "2i", 0.4881, 0.7364, 0.6013], ["H", "2i", 0.0461, 0.5106, 0.6408], ["H", "2i", 0.0708, 0.9317, 0.2194], ["H", "2i", 0.0996, 0.5385, 0.8953], ["H", "2i", 0.1174, 0.8661, 0.8332], ["H", "2i", 0.1624, 0.6542, 0.0219], ["H", "2i", 0.2149, 0.2988, 0.7135], ["H", "2i", 0.277, 0.3651, 0.356], ["H", "2i", 0.3137, 0.3933, 0.9767], ["H", "2i", 0.4433, 0.1523, 0.4279], ["H", "2i", 0.447, 0.898, 0.194], ["H", "2i", 0.4913, 0.1851, 0.0364], ["O", "2i", 0.2281, 0.6552, 0.2655], ["O", "2i", 0.4893, 0.1762, 0.7825], ["N", "2i", 0.2981, 0.0397, 0.1326], ["Br", "2i", 0.1534, 0.8712, 0.5455]]}}, "measured": ["Measured at 120 K: a = 7.111 Å, b = 7.462 Å, c = 11.230 Å, α = 93.43°, β = 94.02° and γ = 103.37° (IUCrJ, 2015; COD 1556795). The relaxed volume is 3.6% smaller. In the measured cell, the relaxed fractional coordinates put every atom but H within 0.07 Å of its measured place, and every H within 0.24 Å. A measured place of H is often rough, above all where it was found with X-rays, which hardly see H and put it too near the atom that it is bonded to."], "notes_on_the_results": {"notes": ["DFT reaches this structure both by itself and after a learned potential has taken the relaxation's first steps. No distortion of lower symmetry was looked for, except any that an order of spins or orbitals brings, so the crystal may be unstable against one.", "The strongest bonds, judged by their lengths, form separate C₁₂H₁₂N₂ and C₇H₅O₂Br groups, and the shortest contact between those is H–N at 1.56 Å. Between atoms other than H it is O–N at 2.61 Å.", "No moments survive from a start with parallel spins.", "The band gap is indirect, from the zone-boundary point k = (0, 0, 0.5) to the zone-boundary point k = (0, 0.5, 0). The least direct gap lies at Γ. Here k is in the reciprocal axes of the conventional cell."]}, "run_times": {"relaxation_and_ground_state": ["The learned potential PET-MAD, first guess at the structure, which DFT may not use (56 atoms): 35 s on 4 vCPUs (AMD EPYC).", "r²SCAN+rVV10 single point, 2 runs (56 atoms, 18 k-points, spin-polarised): 20 to 32 s each on 16 vCPUs.", "r²SCAN+rVV10 relaxation, 4 runs (56 atoms): from 13 s (18 k-points, 2 steps) to 43 s (18 k-points, 16 steps) on 16 vCPUs, summing to 90 s.", "r²SCAN+rVV10 single point with band energies, 2 runs (56 atoms, 18 k-points): 17 s (bands at 36 k-points) and 48 s (bands at 88 k-points) on 16 vCPUs (Intel Xeon).", "Together these used 58 vCPU-minutes."]}}